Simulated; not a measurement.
{"formula": "AgBS2O8", "space_group": "P4/ncc", "property": "electric field gradients and quadrupole couplings", "method": {"name": "r²SCAN", "program": "dft", "known_error": "In our tests on 74 crystals, 83 quadrupole couplings of various elements lay typically 10% from the measured ones, and within 25% four times in five, though small ones can be far off."}, "notes": ["The gradients are for atoms at rest. Vzz is the tensor's principal value of largest size. A coupling is the size of eQVzz/h, for the isotope's tabulated quadrupole moment Q (Stone, IAEA, INDC(NDS)-0833, 2021). A site's number counts its element's sites in the structure's order.", "The remaining notes are on the crystal's structure and ground state.", "r²SCAN puts Cu's and Ag's filled d levels too high, so such a compound's gap is typically 0.8 to 1.5 eV too narrow, and can close."], "caution": "Some of these results are doubtful; see the notes after them.", "values": {"sites": {"Ag": {"Vzz_1e21_V_per_m2": -1.38, "asymmetry": 0.0}, "B": {"Vzz_1e21_V_per_m2": -0.104, "asymmetry": 0.0, "Vzz_axis": "along c", "isotope": "11B", "quadrupole_coupling_size_MHz": 0.102, "highest_NQR_line_MHz": 0.051}, "S": {"Vzz_1e21_V_per_m2": -6.63, "asymmetry": 0.82, "isotope": "33S", "quadrupole_coupling_size_MHz": 11.1, "highest_NQR_line_MHz": 6.15}, "O1": {"Vzz_1e21_V_per_m2": 12.8, "asymmetry": 0.23, "isotope": "17O", "quadrupole_coupling_size_MHz": 7.91, "highest_NQR_line_MHz": 2.35}, "O2": {"Vzz_1e21_V_per_m2": 15.7, "asymmetry": 0.41, "isotope": "17O", "quadrupole_coupling_size_MHz": 9.75, "highest_NQR_line_MHz": 2.83}}}, "structure": {"origin_choice": 2, "cell": {"a": 8.68, "c": 7.298}, "sites": [["Ag", "4c", 0.25, 0.25, 0.0749], ["B", "4b", 0.75, 0.25, 0], ["S", "8f", 0.0875, 0.9125, 0.25], ["O", "16g", 0.0616, 0.115, 0.8277], ["O", "16g", 0.1122, 0.7176, 0.8908]], "relaxed_in": "r²SCAN", "starting_structure": "a calculated one from the Open Quantum Materials Database"}, "ground_state": {"method": "r²SCAN", "program": "dft", "energy_above_hull_meV_per_atom": 0, "magnetic_order": "none"}, "notes_on_the_results": {"notes": ["By Löwdin's projections, B's p orbital along the axis of Vzz holds 0.58 electrons, and the two across it 0.57 each on average. These counts move charge from anions to cations, so they compare only between sites with like neighbours, and to about 0.03 electron. In our tests an imbalance of under 0.2 electron followed the gradient poorly.", "Where the asymmetry is near 1, Vzz's sign and axis say little."]}, "run_times": {"this_property": ["r²SCAN single point with electric field gradients (48 atoms, 72 k-points): 12 s on 16 vCPUs (AMD EPYC).", "r²SCAN single point (48 atoms, 72 k-points): 20 s on 16 vCPUs (AMD EPYC).", "Together these used 8.5 vCPU-minutes."]}}